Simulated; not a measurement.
{"formula": "MgZnTe2", "space_group": "Cm", "property": "infrared spectrum", "method": {"name": "r²SCAN+rVV10, from the harmonic vibrations at Γ and the Born charges, with the response to a field in r²SCAN", "program": "dft", "known_error": "In our tests of r²SCAN on 200 measured infrared and Raman lines of 41 crystals, half of the frequencies were within 1.6% and nine in ten within 7%, soft ones worst, but no intensity was compared with a measurement."}, "notes": ["By symmetry, the optical modes are 14A′ + 7A″, seen in both Raman and infrared spectra.", "Only a few kinds of bond are examined in naming a mode's motion, so it may also stretch others.", "The lines are at their harmonic, transverse frequencies. Stability away from Γ wasn't calculated. Intensities are areas, averaged over directions and for a mole of the formula as it's written. A relative one has the largest as 100. Brackets give the direction of the field that is absorbed. Only the main shares of the kinetic energy are given.", "The values leave out spin–orbit coupling.", "The remaining notes are on the crystal's structure and ground state.", "The gap in r²SCAN+rVV10 is typically 20 to 30% too narrow, by our tests.", "With spin–orbit coupling a gap in r²SCAN+rVV10 is usually too narrow, so it needn't be nearer the real one than the gap without."], "caution": "The crystal's structure or ground state is in some doubt; see the notes after the results.", "structure": {"cell": {"a": 16.352, "b": 4.411, "c": 7.682, "beta": 117.47}, "sites": [["Mg", "2a", 0, 0, 0], ["Mg", "2a", 0.2435, 0, 0.9087], ["Zn", "2a", 0.4933, 0, 0.4899], ["Zn", "2a", 0.7493, 0, 0.4176], ["Te", "2a", 0.0528, 0, 0.7055], ["Te", "2a", 0.3096, 0, 0.3157], ["Te", "2a", 0.5658, 0, 0.2431], ["Te", "2a", 0.8096, 0, 0.8002]], "relaxed_in": "r²SCAN+rVV10", "starting_structure": "a calculated one from the Alexandria database"}, "values": {"infrared_active_lines": 21, "strongest_line_cm-1": 249, "its_intensity_km_per_mol": 143, "total_intensity_km_per_mol": 809, "highest_polar_longitudinal_frequency_cm-1": 301, "lines": [{"frequency_cm-1": 38, "symmetry": "A″ (∥ b)", "relative_intensity": 0, "raman_active": true, "kinetic_energy": "Te 78%"}, {"frequency_cm-1": 40, "symmetry": "A′ (⊥ b)", "relative_intensity": 0, "raman_active": true, "kinetic_energy": "Te 71%, Zn 22%"}, {"frequency_cm-1": 50, "symmetry": "A″ (∥ b)", "relative_intensity": 0, "raman_active": true, "kinetic_energy": "Te 65%, Zn 29%"}, {"frequency_cm-1": 51, "symmetry": "A″ (∥ b)", "relative_intensity": 0, "raman_active": true, "kinetic_energy": "Te 72%, Zn 19%"}, {"frequency_cm-1": 52, "symmetry": "A′ (⊥ b)", "relative_intensity": 0, "raman_active": true, "kinetic_energy": "Te 70%, Zn 20%"}, {"frequency_cm-1": 53, "symmetry": "A′ (⊥ b)", "relative_intensity": 0, "raman_active": true, "kinetic_energy": "Te 71%, Zn 20%"}, {"frequency_cm-1": 127, "symmetry": "A′ (⊥ b)", "relative_intensity": 0, "raman_active": true, "kinetic_energy": "Te 90%"}, {"frequency_cm-1": 129, "symmetry": "A′ (⊥ b)", "relative_intensity": 0, "raman_active": true, "kinetic_energy": "Te 94%"}, {"frequency_cm-1": 131, "symmetry": "A′ (⊥ b)", "relative_intensity": 0, "raman_active": true, "kinetic_energy": "Te 95%"}, {"frequency_cm-1": 158, "symmetry": "A″ (∥ b)", "relative_intensity": 21, "raman_active": true, "kinetic_energy": "Zn 59%, Te 41%", "motion": "stretches Zn–Te"}, {"frequency_cm-1": 163, "symmetry": "A′ (⊥ b)", "relative_intensity": 40, "raman_active": true, "kinetic_energy": "Zn 63%, Te 37%", "motion": "stretches Zn–Te"}, {"frequency_cm-1": 166, "symmetry": "A″ (∥ b)", "relative_intensity": 42, "raman_active": true, "kinetic_energy": "Zn 62%, Te 38%", "motion": "stretches Zn–Te"}, {"frequency_cm-1": 168, "symmetry": "A′ (⊥ b)", "relative_intensity": 8, "raman_active": true, "kinetic_energy": "Zn 73%, Te 27%", "motion": "stretches Zn–Te"}, {"frequency_cm-1": 169, "symmetry": "A′ (⊥ b)", "relative_intensity": 35, "raman_active": true, "kinetic_energy": "Zn 67%, Te 33%", "motion": "stretches Zn–Te"}, {"frequency_cm-1": 176, "symmetry": "A′ (⊥ b)", "relative_intensity": 51, "raman_active": true, "kinetic_energy": "Zn 75%, Te 25%", "motion": "stretches Zn–Te"}, {"frequency_cm-1": 248, "symmetry": "A″ (∥ b)", "relative_intensity": 40, "raman_active": true, "kinetic_energy": "Mg 83%, Te 17%", "motion": "stretches Mg–Te"}, {"frequency_cm-1": 249, "symmetry": "A′ (⊥ b)", "relative_intensity": 100, "raman_active": true, "kinetic_energy": "Mg 84%, Te 16%", "motion": "stretches Mg–Te"}, {"frequency_cm-1": 252, "symmetry": "A′ (⊥ b)", "relative_intensity": 43, "raman_active": true, "kinetic_energy": "Mg 87%", "motion": "stretches Mg–Te"}, {"frequency_cm-1": 256, "symmetry": "A″ (∥ b)", "relative_intensity": 68, "raman_active": true, "kinetic_energy": "Mg 84%, Te 16%", "motion": "stretches Mg–Te"}, {"frequency_cm-1": 277, "symmetry": "A′ (⊥ b)", "relative_intensity": 67, "raman_active": true, "kinetic_energy": "Mg 92%", "motion": "stretches Mg–Te"}, {"frequency_cm-1": 280, "symmetry": "A′ (⊥ b)", "relative_intensity": 47, "raman_active": true, "kinetic_energy": "Mg 93%", "motion": "stretches Mg–Te"}]}, "ground_state": {"method": "r²SCAN+rVV10", "program": "dft", "energy_above_hull_meV_per_atom": 23, "magnetic_order": "none"}, "notes_on_the_results": {"notes": ["The Born charges, as means over directions and each element's atoms, are 1.91 for Mg, 2.02 for Zn and −1.97 for Te.", "The remaining notes are on the crystal's structure and ground state.", "Another structure of this formula, one from Alexandria in space group I-42d, lies 7 meV per atom below the crystal."]}, "run_times": {"this_property": ["r²SCAN+rVV10 finite-difference Γ-point phonons with their ground state (8 atoms, 60 k-points): 2.0 min on 16 vCPUs (Intel Xeon).", "r²SCAN DFPT permittivity and Born charges with their ground state (8 atoms, 60 k-points, 270-point k-mesh for the density and further k-points of its own for the field's response): 78 s on 16 vCPUs (AMD EPYC).", "Together these used 53 vCPU-minutes."]}}